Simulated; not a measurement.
{"formula": "C14H14FNO2", "space_group": "P-1", "property": "Bader charges", "method": {"name": "r²SCAN+rVV10, with Bader's analysis of the density", "program": "our DFT code", "known_error": "In our tests on over 100 crystals, our DFT code's and VASP's mean charges of an element differed by 0.01 e in the median, and by about 0.3 e at most, in perchlorates, where our DFT code's match a calculation with all the electrons."}, "notes": ["Sites are numbered by element in the order of the structure's list, and are given only where an element's atoms differ by 0.05 e or more.", "A Bader charge is not an oxidation state: in a salt it's usually smaller, and in an alloy it also counts how the atoms share the space.", "Our own script averages the atoms' charges, and gives any maximum of the density on a bond between two like atoms of a non-metal or metalloid to those atoms.", "The remaining notes are on the crystal's structure and ground state.", "In a crystal of molecules, the gap in r²SCAN+rVV10 was typically 35 to 45% narrower than by G₀W₀ in our tests."], "values": {"mean_charges_e": {"C": 0.28, "H": 0.04, "O": -1.23, "N": -1.32, "F": -0.69}, "charges_of_unlike_sites_e": {"C1": 0.01, "C2": 0.41, "C3": 1.46, "C4": 0.51, "C5": -0.02, "C6": -0.02, "C7": -0.03, "C8": -0.01, "C9": 0.03, "C10": 1.46, "C11": 0.02, "C12": 0.01, "C13": 0.03, "C14": 0.01, "H1": 0.11, "H2": 0.02, "H3": 0.09, "H4": 0.08, "H5": 0.06, "H6": -0.03, "H7": 0.01, "H8": 0.1, "H9": 0.04, "H10": 0.04, "H11": 0.01, "H12": 0.0, "H13": 0.0, "H14": 0.06}, "mean_basin_volumes_Å3": {"C": 8.6, "H": 6.5, "O": 17.7, "N": 11.2, "F": 15.4}}, "structure": {"cell": {"a": 7.958, "b": 8.083, "c": 8.802, "alpha": 98.69, "beta": 91.23, "gamma": 97.81}, "sites": [["C", "2i", -0.0113, 0.2452, 0.427], ["C", "2i", 0.0318, 0.9988, 0.2457], ["C", "2i", 0.0862, 0.701, 0.1712], ["C", "2i", 0.083, 0.1181, 0.3752], ["C", "2i", 0.1214, 0.9955, 0.8307], ["C", "2i", 0.1634, 0.7496, 0.6517], ["C", "2i", 0.2196, 0.8705, 0.7788], ["C", "2i", 0.2296, 0.6194, 0.0952], ["C", "2i", 0.2494, 0.4465, 0.137], ["C", "2i", 0.3044, 0.9188, 0.1524], ["C", "2i", 0.3483, 0.4575, 0.2892], ["C", "2i", 0.3837, 0.7587, 0.1286], ["C", "2i", 0.4839, 0.4256, 0.7067], ["C", "2i", 0.4841, 0.753, 0.2796], ["H", "2i", 0.0343, 0.3351, 0.5284], ["H", "2i", 0.1234, 0.3735, 0.1392], ["H", "2i", 0.1628, 0.0896, 0.9304], ["H", "2i", 0.1933, 0.6024, 0.972], ["H", "2i", 0.2391, 0.6506, 0.6136], ["H", "2i", 0.2721, 0.5063, 0.3838], ["H", "2i", 0.3156, 0.3786, 0.045], ["H", "2i", 0.3417, 0.87, 0.8353], ["H", "2i", 0.3691, 0.3308, 0.306], ["H", "2i", 0.3978, 0.1602, 0.7147], ["H", "2i", 0.4108, 0.4219, 0.5994], ["H", "2i", 0.4054, 0.4726, 0.8002], ["H", "2i", 0.4113, 0.799, 0.3781], ["H", "2i", 0.4696, 0.7607, 0.0337], ["O", "2i", 0.051, 0.3662, 0.7968], ["O", "2i", 0.3681, 0.0621, 0.1452], ["N", "2i", 0.1368, 0.8761, 0.1934], ["F", "2i", 0.2279, 0.1078, 0.452]], "relaxed_in": "r²SCAN+rVV10", "starting_structure": "a measured one from the Crystallography Open Database"}, "ground_state": {"method": "r²SCAN+rVV10", "program": "our DFT code", "energy_above_hull_meV_per_atom": 187, "magnetic_order": "none"}, "notes_on_the_results": {"notes": ["The remaining notes are on the crystal's structure and ground state.", "Its volume ends 6% smaller than in the measured structure from which it began. The calculation leaves out thermal and zero-point expansion."]}, "run_times": {"this_property": ["Our DFT code, r²SCAN+rVV10 single point with Bader charges (64 atoms, 80 k-points): 37 s on 16 vCPUs (AMD EPYC)."]}}